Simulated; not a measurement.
{"formula": "Cd3BeS4", "space_group": "P-43m", "property": "point defect", "of": {"defect": "interstitial Be"}, "method": {"name": "r²SCAN supercell at one k-point, searched from several starting structures in PBEsol, corrected for its size, and set against HSE06's band edges", "program": "VASP 6.6.1, with our DFT code for the band edges and the permittivity, and pydefect 0.10.1 for the correction"}, "notes": ["Only its likeliest places were calculated, so a lower one may have been missed. Only the nearest neighbours are listed, so longer bonds may be left out. HSE06 often makes so wide a gap too narrow, by a few tenths of an eV or, in the widest, by over 2 eV, so levels may lie further from one edge or both than is given, and one just inside the true gap may be missed. The edges' error also passes into the formation energies of charged states, and of those with a shallow or localised carrier.", "The remaining notes are on the crystal's structure and ground state.", "The gap in r²SCAN is typically 20 to 30% too narrow, by our tests."], "caution": "Some of these results are doubtful; see the notes after them.", "structure": {"cell": {"a": 5.616}, "sites": [["Cd", "3c", 0, 0.5, 0.5], ["Be", "1a", 0, 0, 0], ["S", "4e", 0.2216, 0.2216, 0.2216]], "relaxed_in": "r²SCAN", "starting_structure": "a calculated one from the Alexandria database"}, "values": {"host_band_gap_eV": 2.76, "stable_charges": [2, 1], "further_charges_may_be_stable": true, "transition_levels": [{"charges": "+2/+1", "above_valence_band_eV": null, "below_conduction_band_eV": null}], "formation_energy_with_fermi_level_at_valence_band_top_eV": {"+2": -1.99, "+1": null}, "formation_energy_with_fermi_level_in_mid_gap_eV": 0.76, "growth_for_these_energies": {"favours_the_defect": "most", "chemical_potentials_from_elements_at_0_K_eV": {"Be": -0.82}, "in_equilibrium_with": ["the phases into which the crystal would decompose, in its place", "elemental Cd", "solid BeS from the Materials Project", "solid CdS from the Materials Project"]}, "opposite_growth": {"chemical_potentials_from_elements_at_0_K_eV": {"Be": -2.44}, "in_equilibrium_with": ["the phases into which the crystal would decompose, in its place", "elemental S", "solid BeS from the Materials Project"], "adds_to_formation_energy_eV": 1.62}}, "ground_state": {"method": "r²SCAN", "program": "our DFT code", "energy_above_hull_meV_per_atom": 51, "magnetic_order": "none"}, "notes_on_the_results": {"notes": ["Charges from +2 to −4 were calculated, in a supercell of 48 atoms whose images lie 9.7 Å apart. There, at one mean-value k-point, away from Γ, VASP relaxed 17 defect structures with PBEsol, and then, with r²SCAN, the best at each charge that the defect held. A relaxation stops, often at its first step in the second functional, once it is predicted to gain under 4 meV more in the first or 8 meV in the second, and that gain is counted. One that runs out of steps may have up to 50 meV left. The size correction (after Kumagai and Oba) uses a static permittivity of 9.0.", "Aligned by the mean electrostatic potential, HSE06's valence-band top lies 0.42 eV below r²SCAN's, and its conduction-band bottom 0.16 eV above r²SCAN's, whose gap is 2.18 eV with the supercell's settings. Unless it is said below, a deep level stays put while those edges move, so its depth changes by that edge's shift.", "The level (+2/+1) isn't settled: at a charge of +1, the search for a trapped electron found only one that has at most a quarter of its orbital on any one atom, and whose depth this method can't give. Whatever that state's energy, the charges +2 and 0 cross 2.68 eV above the valence-band top and 0.07 eV below the conduction-band bottom.", "At a charge of +2, it has 4 S at 2.18 Å. At a charge of 0, it has 4 S at 2.01 to 2.31 Å, and 3 Cd atoms have moved 0.7 Å off their sites.", "These energies put the crystal 51 meV per atom above its competing phases of other formulas, so it is taken as level with them, which narrows the chemical potentials' range or fixes them. From its element at 0 K, whatever else that would form, it costs 0.82 eV less.", "These further numbers aren't settled. A state at a charge of +1 isn't counted, since a carrier might trap itself more deeply. If it is counted, then by r²SCAN's own states, at +2, +1, 0, −1, −2, −3 and −4, (+2/+1) lies 0.10 eV inside the conduction band. At a charge of +1 the search for a trapped electron found one that is bound by 0.12 eV, but only 22% of it lies on its leading atom. The distortion that traps the electron costs 1.17 eV, so that its light would peak at 1.46 eV.", "Whether a charge more negative than +1 is stable isn't known, since that turns on an energy that this method can't give.", "These numbers aren't settled, and are only for information. With the Fermi level at the valence-band top, the formation energy came out at 0.62 eV or less at a charge of +1, 3.37 eV at 0, 6.79 eV at −1, 9.88 eV at −2, 12.40 eV at −3 and 15.92 eV at −4. A bound isn't a run's energy, but that of the next charge with a weakly bound carrier added.", "With the Fermi level less than 1.00 eV above the valence-band top its energy is below zero, so it would form until it had pushed the Fermi level back. No growth is in equilibrium with so unstable a crystal. Its own atoms' chemical potentials are on average 0.05 eV higher than those that are used, and one element's may be many times that, which would shift the formation energies, but not the levels."], "on_the_method": {"known_error": "This sort of defect wasn't checked systematically, but donors' levels deeper than 0.1 eV were 0.4 eV from measured ones on average, and anion vacancies' 0.6 eV; formation energies were 0.5 eV off for Schottky and Frenkel pairs, nearly all in halides, and a like calculation of neutral oxygen vacancies was 0.8 eV off."}}, "run_times": {"this_property": ["Our DFT code, r²SCAN single point (8 atoms, 54 k-points): 6 s on 4 vCPUs (AMD EPYC).", "Our DFT code, HSE06 single point with band energies (8 atoms, 54 k-points, bands at 2 k-points): 23 s on 16 vCPUs (AMD EPYC).", "Our DFT code, r²SCAN single point with band energies (8 atoms, 5×5×5 k-mesh, bands at 4 k-points): 6 s on 4 vCPUs (AMD EPYC).", "Our DFT code, r²SCAN DFPT Γ-point phonons, permittivity and Born charges with their ground state (8 atoms, 5×5×5 k-mesh, further k-points of its own for the field's response): 24 s on 16 vCPUs (AMD EPYC).", "pydefect, finite-size charge corrections, 24 runs: 2 to 3 s each on 4 vCPUs (AMD EPYC), summing to 54 s.", "Its runs, timed or not, include those on the perfect crystal, and any on an element, but not those behind its hull of competing phases."]}}